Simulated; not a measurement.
{"formula": "Cu3VTeS3", "space_group": "R3m", "property": "dielectric response", "method": {"name": "r²SCAN perturbation theory, at 0 K", "program": "dft", "known_error": "In our tests against measurements, in r²SCAN, electronic permittivities over 5, in transition metals' compounds, were typically 16% too high (12 crystals), and static ones under 20 in those compounds were 13% off (10, mostly measured at room temperature)."}, "notes": ["In our tests on crystals that have gaps under 1.5 eV and no Pb or Bi, the electronic permittivity was up to 40% off.", "Our six compounds of Cu had electronic permittivities 15 to 38% too high.", "The indices and the reflectance, at normal incidence, hold well below the gap and above the vibrations, and the polarisability is by Clausius and Mossotti's relation. A single permittivity is a mean over directions, and the single index and the reflectance follow from the mean electronic permittivity. The principal indices are listed lowest first, and the birefringence is their spread.", "Tensors have x along a and y in the plane of a and b, and a Born tensor is that of the atom at its site's listed position, with a row for each direction of the field.", "The listed frequencies are harmonic, at Γ and transverse, with each degenerate set given once. Stability away from Γ wasn't calculated.", "The static permittivity is for a cell that keeps its shape, so it leaves out any part from a piezoelectric strain.", "The values leave out spin–orbit coupling.", "The remaining notes are on the crystal's structure and ground state.", "r²SCAN puts Cu's and Ag's filled d levels too high, so such a compound's gap is typically 0.6 to 1.1 eV too narrow, and can close."], "caution": "Some of these results are doubtful; see the notes after them.", "structure": {"cell": {"a": 7.944, "c": 9.149}, "sites": [["Cu", "9b", 0.1622, 0.8378, 0], ["V", "3a", 0, 0, 0.1691], ["Te", "3a", 0, 0, 0.448], ["S", "9b", 0.1829, 0.8171, 0.7537]], "relaxed_in": "r²SCAN", "starting_structure": "a calculated one, made by putting other elements into a structure from the Materials Project or the Crystallography Open Database and relaxing it with the learned potential PET-OMat"}, "values": {"static_permittivity": 8.2, "electronic_permittivity": 7.78, "ionic_permittivity": 0.42, "refractive_index": 2.79, "principal_refractive_indices": [2.77, 2.77, 2.826], "birefringence": 0.056, "reflectance_below_the_gap": 0.223, "electronic_polarisability_Å3_per_formula_unit": 27.6, "static_permittivity_tensor": [[8.16, 0, 0], [0, 8.16, 0], [0, 0, 8.28]], "electronic_permittivity_tensor": [[7.67, 0, 0], [0, 7.67, 0], [0, 0, 7.98]], "born_charges_e": [{"site": "Cu", "mean": 0.19, "tensor": [[0.19, 0.04, 0.2], [0.04, 0.25, -0.12], [0.13, -0.08, 0.12]]}, {"site": "V", "mean": 1.37, "tensor": [[1.4, 0, 0], [0, 1.4, 0], [0, 0, 1.3]]}, {"site": "Te", "mean": -0.18, "tensor": [[0.36, 0, 0], [0, 0.36, 0], [0, 0, -1.27]]}, {"site": "S", "mean": -0.58, "tensor": [[-1.25, 0.76, -0.63], [0.76, -0.37, 0.36], [-0.66, 0.38, -0.13]]}], "infrared_active_frequencies_cm-1": [83, 142, 158, 159, 164, 194, 274, 280, 302, 320, 415, 444], "permittivity_that_each_adds": [0.02, 0.02, 0.0, 0.02, 0.01, 0.11, 0.01, 0.01, 0.0, 0.0, 0.05, 0.17], "other_optical_frequencies_cm-1": [92, 265], "highest_polar_longitudinal_frequency_cm-1": 451}, "ground_state": {"method": "r²SCAN", "program": "dft", "energy_above_hull_meV_per_atom": 0, "magnetic_order": "none"}, "notes_on_the_results": {"notes": ["The k-mesh may be coarse for the vibrations. It wasn't refined further, since a small error in their forces would change the static permittivity by under 4%.", "The least direct gap is only 1.36 eV in r²SCAN, whose gaps are usually too narrow, so the electronic permittivity and the figures that grow with it may be too large. In our tests r²SCAN's ε∞ was 7% above measurement in GaAs, but 29% in Cu₂O, whose band edge has d states.", "Of the 0.42 that the ions add to the mean permittivity, 0.17 comes from the vibration at 444 cm⁻¹ (kinetic energy 50% S and 48% V), 0.11 from that at 194 cm⁻¹ (35% S, 34% Cu and 31% V) and 0.05 from that at 415 cm⁻¹ (69% S and 30% V). The polar vibrations' mean frequency, weighted by what each adds and taken over inverse squares, is 208 cm⁻¹.", "The lowest optical vibration's kinetic energy is 63% Cu, 24% Te and 12% S, and the highest one's 50% S and 48% V."]}, "run_times": {"this_property": ["r²SCAN DFPT Γ-point phonons, permittivity and Born charges with their ground state (8 atoms, 128 k-points, further k-points of its own for the field's response): 39 s on 16 vCPUs (Intel Xeon)."]}}